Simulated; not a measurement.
{"material": "LaAl₀.₇₅Sc₀.₂₅O₃/LaAlO₃ on LaAl₀.₇₅Sc₀.₂₅O₃(001)", "family": "junctions of perovskite oxides", "design": {"substrate": "LaAl0.75Sc0.25O3", "face": "001", "first": "LaAl0.75Sc0.25O3", "second": "LaAlO3"}, "junction": "LaAl₀.₇₅Sc₀.₂₅O₃/LaAlO₃ on LaAl₀.₇₅Sc₀.₂₅O₃(001)", "structure": "perovskite", "substrate": "LaAl₀.₇₅Sc₀.₂₅O₃", "face": "(001)", "method": {"program": "dft", "version": "0.2.0 for most permittivities and relaxations of superlattices", "settings": "PAW at 520 eV. Each layer is relaxed in r²SCAN as a strained bulk crystal. Its band edges are those of a dielectric-dependent hybrid, which is PBE0 with its share of exact exchange set once to the inverse of the layer's electronic permittivity in r²SCAN. r²SCAN adds the shifts from a finer k-mesh and from spin–orbit coupling. The potentials at the atoms of an r²SCAN superlattice line up the two layers, whose middles are held while the interfaces relax, and the barriers are the mean of its two interfaces'."}, "check_against_measurements": {"summary": "The barrier for holes was compared with five measured junctions (Schafranek et al., 2011; Treske et al., 2015; Baniecki et al., 2017; Kim et al., 2019; Hoffmann et al., 2026), which are too few for a verdict. Two of the five are photoemission values that their authors think 0.3 and 0.4 eV too small, and two more junctions were left out since laboratories disagree. Its mean error was 0.58 eV in a value, more than the measured values' mean size of 0.34 eV, and 0.43 eV in a change between two junctions, which beats predicting no change (0.73 eV) only through one of the five. Two barriers calculated as 1.1 eV were measured as 0.16 and 0.30 eV, and one calculated as −0.54 eV as 0.15 eV. HSE06, which hadn't been chosen beforehand, did better on the same five, with 0.37 eV in a value and 0.16 eV in a change. The barrier for electrons did worse than predicting no change, with a mean error of 1.2 eV on six junctions, whose values were derived from valence offsets and gaps, or from tunnelling fits that their authors call underestimates (Kim et al., 2017 and 2019; Cho et al., 2021). Alloys and the gaps are unchecked.", "properties": {"barrier for holes": {"bar": "missed, with too few cases, an error in a change of 0.43 eV, against a bar of 0.35 and 0.73 for predicting no change, and an error in a value of 0.58 eV, against a bar of 0.17", "least_change_taken_as_resolved": "0.75 eV"}}, "failed": {"barrier for electrons": "an error in a change of 0.83 eV, against a bar of 0.13 and 0.27 for predicting no change"}}, "warnings": "An alloy is one small ordered cell, the interfaces are undoped, and the atoms don't vibrate. Whether a layer could be grown, or would relax its strain, separate or take another structure, is untested. Each bulk layer keeps a centre of inversion, so a ferroelectric is calculated unpolarised. The superlattice's free planes can polarise. In five junctions with a titanate, barring their moves in the plane changed the r²SCAN line-up by up to 0.05 eV. Relaxed in the DFT code's r²SCAN, eleven alloys' lattice constants lay from 0.1% below to 0.8% above the interpolated ones, so an alloy's strains can be out by that much. Two B cations in equal amounts are in rock-salt order, whose gap may be far from a random alloy's. The layers share an AO plane at one interface and a BO₂ plane at the other, and the barriers are the mean of the two. Those planes leave no charge even where the cations' valences differ, so any electron gas is left out.", "definitions": "The barrier for electrons is the second layer's conduction edge less the first's, and that for holes is the first's valence edge less the second's. Of the four methods, the last is the result, and the only one that the check against measurements speaks of. The substrate only sets the lattice in the plane. Strain is positive under tension, against a lattice that in an alloy is interpolated linearly between calculated ones.", "barriers_from_the_first_layer_into_the_second_eV": {"r²SCAN": {"electrons": -0.335, "holes": -0.141}, "HSE06": {"electrons": -0.411, "holes": -0.118}, "dielectric-dependent hybrid": {"electrons": -0.394, "holes": -0.091}, "that hybrid with spin–orbit coupling": {"electrons": -0.394, "holes": -0.073}}, "calculated_alignment": "between straddling and staggered, as one barrier is under 0.1 eV", "layers": [{"material": "LaAl₀.₇₅Sc₀.₂₅O₃", "is_an_ordered_model_of_an_alloy": true, "strains_along_the_cell_vectors_in_the_plane_percent": [0.0, 0.0], "principal_strains_in_the_plane_percent": [0.0, 0.0], "strain_along_the_growth_percent": 0.28, "mean_bonds_A": {"Al–O": 1.918, "Sc–O": 2.054}, "mean_B_O_B_angles_degrees": {"in the plane": 162.6, "across the plane": 165.8}, "electronic_permittivity_r2scan": 4.49, "share_of_exact_exchange": 0.223, "orbitals_of_the_edges_r2scan": {"valence": {"O 2p": 0.975, "La 5p": 0.013, "La 4f": 0.007}, "conduction": {"O 2s": 0.048, "O 2p": 0.045, "Sc 3d": 0.005, "La 5d": 0.798, "La 4f": 0.103}}, "gap_eV": {"r²SCAN": 4.489, "HSE06": 5.442, "dielectric-dependent hybrid": 5.95, "that hybrid with spin–orbit coupling": 5.934}, "structure_before_relaxing_A": {"symbols": ["O", "O", "O", "O", "O", "O", "O", "O", "O", "O", "O", "O", "Al", "Al", "Al", "Sc", "La", "La", "La", "La"], "cell": [[5.455, 0.0, 0.0], [0.0, 5.455, 0.0], [0.0, 0.0, 7.715]], "positions": [[1.227375, 1.500125, -0.192863], [3.954875, 1.227375, 0.192863], [1.500125, 4.227625, -0.192863], [4.227625, 3.954875, 0.192863], [0.272766, 0.0, 1.92875], [2.454734, 2.7275, 1.92875], [1.227375, 1.500125, 4.050363], [3.954875, 1.227375, 3.664637], [1.500125, 4.227625, 4.050363], [4.227625, 3.954875, 3.664637], [-0.272766, 0.0, 5.78625], [3.000266, 2.7275, 5.78625], [0.0, 0.0, 0.0], [2.7275, 2.7275, 0.0], [0.0, 0.0, 3.8575], [2.7275, 2.7275, 3.8575], [2.7275, 0.0, 1.92875], [0.0, 2.7275, 1.92875], [2.7275, 0.0, 5.78625], [0.0, 2.7275, 5.78625]]}, "structure_after_relaxing_A": {"symbols": ["O", "O", "O", "O", "O", "O", "O", "O", "O", "O", "O", "O", "Al", "Al", "Al", "Sc", "La", "La", "La", "La"], "cell": [[5.455, 0.0, 0.0], [0.0, 5.455, 0.0], [-0.006504, 0.053636, 7.736385]], "positions": [[1.435989, 1.328156, 7.519598], [4.182987, 1.446233, 0.086456], [1.265509, 4.062403, 7.64993], [4.012507, 4.18048, 0.216788], [0.221781, 0.119049, 1.905004], [2.511559, 2.645887, 1.833082], [1.045246, 1.580172, 4.073898], [3.896741, 1.071463, 3.769701], [1.551755, 4.437173, 3.966685], [4.403251, 3.928464, 3.662487], [5.226715, -0.065413, 5.831381], [2.936937, 2.862749, 5.903304], [-0.0, -0.0, -0.0], [2.7275, 2.7275, 0.0], [-0.003252, 0.026818, 3.868193], [2.724248, 2.754318, 3.868193], [2.721684, 0.005462, 1.889755], [0.008209, 2.706698, 1.873602], [2.726812, 0.048174, 5.846631], [-0.014712, 2.801938, 5.862783]]}}, {"material": "LaAlO₃", "is_an_ordered_model_of_an_alloy": false, "strains_along_the_cell_vectors_in_the_plane_percent": [1.72, 1.72], "principal_strains_in_the_plane_percent": [1.72, 1.72], "strain_along_the_growth_percent": -1.39, "mean_bonds_A": {"Al–O": 1.918}, "mean_B_O_B_angles_degrees": {"in the plane": 170.6, "across the plane": 166.0}, "electronic_permittivity_r2scan": 4.39, "share_of_exact_exchange": 0.228, "orbitals_of_the_edges_r2scan": {"valence": {"O 2p": 0.943, "La 5p": 0.005, "La 5d": 0.046}, "conduction": {"O 2s": 0.055, "O 2p": 0.026, "La 5d": 0.885, "La 4f": 0.033}}, "gap_eV": {"r²SCAN": 4.014, "HSE06": 4.913, "dielectric-dependent hybrid": 5.464, "that hybrid with spin–orbit coupling": 5.466}, "structure_before_relaxing_A": {"symbols": ["O", "O", "O", "O", "O", "O", "O", "O", "O", "O", "O", "O", "Al", "Al", "Al", "Al", "La", "La", "La", "La"], "cell": [[5.455, 0.0, 0.0], [0.0, 5.455, 0.0], [0.0, 0.0, 7.506995]], "positions": [[1.227375, 1.500125, -0.187685], [3.954875, 1.227375, 0.187685], [1.500125, 4.227625, -0.187685], [4.227625, 3.954875, 0.187685], [0.272735, 0.0, 1.876749], [2.454765, 2.7275, 1.876749], [1.227375, 1.500125, 3.941183], [3.954875, 1.227375, 3.565812], [1.500125, 4.227625, 3.941183], [4.227625, 3.954875, 3.565812], [-0.272735, 0.0, 5.630247], [3.000235, 2.7275, 5.630247], [0.0, 0.0, 0.0], [2.7275, 2.7275, 0.0], [0.0, 0.0, 3.753498], [2.7275, 2.7275, 3.753498], [2.7275, 0.0, 1.876749], [0.0, 2.7275, 1.876749], [2.7275, 0.0, 5.630247], [0.0, 2.7275, 5.630247]]}, "structure_after_relaxing_A": {"symbols": ["O", "O", "O", "O", "O", "O", "O", "O", "O", "O", "O", "O", "Al", "Al", "Al", "Al", "La", "La", "La", "La"], "cell": [[5.455, 0.0, 0.0], [0.0, 5.455, 0.0], [0.0, 0.0, 7.478344]], "positions": [[1.362927, 1.364654, 7.319171], [4.090427, 1.362846, 0.159172], [1.364573, 4.092154, 7.319171], [4.092073, 4.090346, 0.159172], [0.229281, 0.000288, 1.869586], [2.498219, 2.727788, 1.869586], [1.362927, 1.364654, 3.898344], [4.090427, 1.362846, 3.579999], [1.364573, 4.092154, 3.898344], [4.092073, 4.090346, 3.579999], [5.225719, -0.000288, 5.608758], [2.956781, 2.727212, 5.608758], [0.0, 0.0, 0.0], [2.7275, 2.7275, 0.0], [0.0, 0.0, 3.739172], [2.7275, 2.7275, 3.739172], [2.726429, -0.000654, 1.869586], [0.001071, 2.726846, 1.869586], [2.728571, 0.000654, 5.608758], [-0.001071, 2.728154, 5.608758]]}}], "superlattice": {"thicknesses_A": {"LaAl₀.₇₅Sc₀.₂₅O₃": 21.3, "LaAlO₃": 24.3}, "atoms_held": [1, 3, 6, 8, 11, 14, 17, 20, 23, 26, 29, 31, 34, 36, 39, 42, 45, 48, 51, 53, 56, 59, 63, 66, 70, 73, 76, 79, 82, 85, 89, 92, 95, 98, 102, 105, 108, 111, 115, 118], "structure_before_relaxing_A": {"symbols": ["O", "O", "O", "O", "O", "O", "O", "O", "O", "O", "O", "O", "O", "O", "O", "O", "O", "O", "O", "O", "O", "O", "O", "O", "O", "O", "O", "O", "O", "O", "O", "O", "O", "Al", "Al", "Al", "Al", "Al", "Al", "Al", "Al", "Sc", "Sc", "Sc", "La", "La", "La", "La", "La", "La", "La", "La", "La", "La", "La", "O", "O", "O", "O", "O", "O", "O", "O", "O", "O", "O", "O", "O", "O", "O", "O", "O", "O", "O", "O", "O", "O", "O", "O", "O", "O", "O", "O", "O", "O", "O", "O", "O", "O", "O", "O", "O", "O", "O", "Al", "Al", "Al", "Al", "Al", "Al", "Al", "Al", "Al", "Al", "Al", "Al", "Al", "La", "La", "La", "La", "La", "La", "La", "La", "La", "La", "La", "La", "La"], "cell": [[5.455, 0.0, 0.0], [0.0, 5.455, 0.0], [-0.017886, 0.147499, 45.579677]], "positions": [[1.424607, 1.422019, 45.362889], [1.435989, 1.328156, 7.519598], [1.429485, 1.381792, 15.255983], [4.176483, 1.499869, 7.822841], [4.169979, 1.553505, 15.559226], [1.254127, 4.156266, 45.493221], [1.265509, 4.062403, 7.64993], [1.259005, 4.116039, 15.386315], [4.006003, 4.234116, 7.953173], [3.999499, 4.287752, 15.689558], [0.221781, 0.119049, 1.905004], [0.215277, 0.172685, 9.641389], [0.208773, 0.226321, 17.377774], [2.511559, 2.645887, 1.833082], [2.505055, 2.699523, 9.569467], [2.498551, 2.753159, 17.305852], [1.045246, 1.580172, 4.073898], [1.038742, 1.633808, 11.810283], [1.032238, 1.687444, 19.546668], [3.896741, 1.071463, 3.769701], [3.890237, 1.125099, 11.506086], [3.883733, 1.178735, 19.242471], [1.551755, 4.437173, 3.966685], [1.545251, 4.490809, 11.70307], [1.538747, 4.544445, 19.439455], [4.403251, 3.928464, 3.662487], [4.396747, 3.9821, 11.398872], [4.390243, 4.035736, 19.135257], [5.226715, 5.389587, 5.831381], [5.220211, 5.443223, 13.567766], [2.936937, 2.862749, 5.903304], [2.930433, 2.916385, 13.639689], [2.923929, 2.970021, 21.376074], [-0.0, 0.0, -0.0], [5.448496, 0.053636, 7.736385], [5.441992, 0.107272, 15.47277], [2.720996, 2.781136, 7.736385], [2.714492, 2.834772, 15.47277], [5.451748, 0.026818, 3.868193], [5.445244, 0.080454, 11.604578], [5.43874, 0.13409, 19.340963], [2.724248, 2.754318, 3.868193], [2.717744, 2.807954, 11.604578], [2.71124, 2.86159, 19.340963], [2.721684, 5.460462, 1.889755], [2.71518, 0.059098, 9.62614], [2.708676, 0.112734, 17.362525], [0.008209, 2.706698, 1.873602], [0.001705, 2.760334, 9.609987], [-0.004799, 2.81397, 17.346372], [2.726812, 0.048174, 5.846631], [2.720308, 0.10181, 13.583016], [5.440288, 2.801938, 5.862783], [5.433784, 2.855574, 13.599168], [5.42728, 2.90921, 21.335553], [1.345041, 1.512153, 22.985472], [1.345041, 1.512153, 30.463816], [1.345041, 1.512153, 37.94216], [4.072541, 1.510345, 23.303817], [4.072541, 1.510345, 30.782161], [4.072541, 1.510345, 38.260505], [4.090427, 1.362846, 0.159172], [1.346687, 4.239653, 22.985472], [1.346687, 4.239653, 30.463816], [1.346687, 4.239653, 37.94216], [4.074187, 4.237845, 23.303817], [4.074187, 4.237845, 30.782161], [4.074187, 4.237845, 38.260505], [4.092073, 4.090346, 0.159172], [0.211395, 0.147787, 25.014231], [0.211395, 0.147787, 32.492575], [0.211395, 0.147787, 39.970919], [2.480333, 2.875287, 25.014231], [2.480333, 2.875287, 32.492575], [2.480333, 2.875287, 39.970919], [1.345041, 1.512153, 27.042989], [1.345041, 1.512153, 34.521333], [1.345041, 1.512153, 41.999677], [4.072541, 1.510345, 26.724644], [4.072541, 1.510345, 34.202988], [4.072541, 1.510345, 41.681332], [1.346687, 4.239653, 27.042989], [1.346687, 4.239653, 34.521333], [1.346687, 4.239653, 41.999677], [4.074187, 4.237845, 26.724644], [4.074187, 4.237845, 34.202988], [4.074187, 4.237845, 41.681332], [5.207833, 0.147211, 21.275059], [5.207833, 0.147211, 28.753403], [5.207833, 0.147211, 36.231747], [5.207833, 0.147211, 43.710091], [2.938895, 2.874711, 28.753403], [2.938895, 2.874711, 36.231747], [2.938895, 2.874711, 43.710091], [5.437114, 0.147499, 23.144645], [5.437114, 0.147499, 30.622989], [5.437114, 0.147499, 38.101333], [2.709614, 2.874999, 23.144645], [2.709614, 2.874999, 30.622989], [2.709614, 2.874999, 38.101333], [2.7275, 2.7275, 0.0], [5.437114, 0.147499, 26.883817], [5.437114, 0.147499, 34.362161], [5.437114, 0.147499, 41.840505], [2.709614, 2.874999, 26.883817], [2.709614, 2.874999, 34.362161], [2.709614, 2.874999, 41.840505], [2.708543, 0.146845, 25.014231], [2.708543, 0.146845, 32.492575], [2.708543, 0.146845, 39.970919], [5.438185, 2.874345, 25.014231], [5.438185, 2.874345, 32.492575], [5.438185, 2.874345, 39.970919], [2.710685, 0.148153, 21.275059], [2.710685, 0.148153, 28.753403], [2.710685, 0.148153, 36.231747], [2.710685, 0.148153, 43.710091], [5.436043, 2.875653, 28.753403], [5.436043, 2.875653, 36.231747], [5.436043, 2.875653, 43.710091]]}, "structure_after_relaxing_A": {"symbols": ["O", "O", "O", "O", "O", "O", "O", "O", "O", "O", "O", "O", "O", "O", "O", "O", "O", "O", "O", "O", "O", "O", "O", "O", "O", "O", "O", "O", "O", "O", "O", "O", "O", "Al", "Al", "Al", "Al", "Al", "Al", "Al", "Al", "Sc", "Sc", "Sc", "La", "La", "La", "La", "La", "La", "La", "La", "La", "La", "La", "O", "O", "O", "O", "O", "O", "O", "O", "O", "O", "O", "O", "O", "O", "O", "O", "O", "O", "O", "O", "O", "O", "O", "O", "O", "O", "O", "O", "O", "O", "O", "O", "O", "O", "O", "O", "O", "O", "O", "Al", "Al", "Al", "Al", "Al", "Al", "Al", "Al", "Al", "Al", "Al", "Al", "Al", "La", "La", "La", "La", "La", "La", "La", "La", "La", "La", "La", "La", "La"], "cell": [[5.455, 0.0, 0.0], [0.0, 5.455, 0.0], [-0.017886, 0.147499, 45.579677]], "positions": [[1.393999, 1.461265, 45.387776], [1.435989, 1.328156, 7.519598], [1.423419, 1.385543, 15.253361], [4.176483, 1.499869, 7.822841], [4.162358, 1.543538, 15.561483], [1.29234, 4.195081, 45.451981], [1.265509, 4.062403, 7.64993], [1.264142, 4.119637, 15.369164], [4.006003, 4.234116, 7.953173], [4.005421, 4.27939, 15.679437], [0.233314, 0.088346, 1.906207], [0.215277, 0.172685, 9.641389], [0.218241, 0.205301, 17.365052], [2.496528, 2.69228, 1.830854], [2.505055, 2.699523, 9.569467], [2.490586, 2.769375, 17.292575], [1.046111, 1.577449, 4.065409], [1.038742, 1.633808, 11.810283], [1.035109, 1.683857, 19.512279], [3.90057, 1.07203, 3.747159], [3.890237, 1.125099, 11.506086], [3.888732, 1.180855, 19.190525], [1.551966, 4.435194, 3.986962], [1.545251, 4.490809, 11.70307], [1.533239, 4.536298, 19.448851], [4.404618, 3.925745, 3.668756], [4.396747, 3.9821, 11.398872], [4.387923, 4.036729, 19.127929], [5.222108, 5.397662, 5.830693], [5.220211, 5.443223, 13.567766], [2.939496, 2.854658, 5.902475], [2.930433, 2.916385, 13.639689], [2.944019, 2.904268, 21.349541], [0.001232, 0.002515, 0.012244], [5.448496, 0.053636, 7.736385], [5.442744, 0.101975, 15.46617], [2.720996, 2.781136, 7.736385], [2.71249, 2.835329, 15.466355], [5.454133, 0.022275, 3.868197], [5.445244, 0.080454, 11.604578], [5.438051, 0.13418, 19.318723], [2.723438, 2.75392, 3.865334], [2.717744, 2.807954, 11.604578], [2.712994, 2.857637, 19.322029], [2.726497, 5.44677, 1.885512], [2.71518, 0.059098, 9.62614], [2.706557, 0.106902, 17.345149], [0.006872, 2.700837, 1.876223], [0.001705, 2.760334, 9.609987], [-0.007203, 2.808497, 17.335493], [2.72823, 0.049034, 5.848258], [2.720308, 0.10181, 13.583016], [5.44206, 2.801289, 5.861601], [5.433784, 2.855574, 13.599168], [5.43052, 2.909286, 21.301908], [1.386316, 1.468142, 22.985686], [1.345041, 1.512153, 30.463816], [1.34713, 1.509529, 37.934272], [4.124076, 1.556654, 23.30874], [4.072541, 1.510345, 30.782161], [4.074333, 1.512025, 38.256032], [4.139534, 1.413016, 0.133961], [1.300542, 4.197652, 23.030387], [1.346687, 4.239653, 30.463816], [1.344225, 4.237164, 37.947886], [4.028613, 4.290926, 23.357456], [4.074187, 4.237845, 30.782161], [4.071941, 4.239509, 38.265352], [4.048661, 4.142311, 0.193424], [0.216112, 0.172124, 25.032784], [0.211395, 0.147787, 32.492575], [0.211547, 0.165632, 39.97125], [2.480438, 2.847761, 25.036994], [2.480333, 2.875287, 32.492575], [2.479174, 2.858469, 39.970004], [1.335554, 1.525687, 27.069406], [1.345041, 1.512153, 34.521333], [1.334123, 1.522766, 42.015319], [4.063845, 1.504923, 26.74828], [4.072541, 1.510345, 34.202988], [4.059692, 1.49865, 41.698289], [1.357943, 4.252336, 27.045663], [1.346687, 4.239653, 34.521333], [1.35719, 4.249805, 41.984068], [4.083466, 4.231968, 26.729512], [4.074187, 4.237845, 34.202988], [4.085296, 4.22534, 41.662139], [5.200926, 0.078802, 21.272193], [5.207416, 0.139918, 28.760084], [5.207833, 0.147211, 36.231747], [5.204624, 0.117135, 43.712047], [2.940114, 2.883415, 28.761279], [2.938895, 2.874711, 36.231747], [2.937644, 2.916108, 43.708347], [5.435884, 0.15105, 23.159965], [5.437114, 0.147499, 30.622989], [5.437125, 0.149126, 38.101412], [2.711207, 2.883117, 23.189897], [2.709614, 2.874999, 30.622989], [2.709218, 2.872247, 38.100866], [2.726385, 2.724574, -0.016656], [5.438029, 0.154716, 26.896141], [5.437114, 0.147499, 34.362161], [5.436616, 0.143489, 41.842074], [2.710017, 2.877054, 26.900708], [2.709614, 2.874999, 34.362161], [2.70912, 2.875696, 41.837667], [2.706713, 0.161574, 25.035252], [2.708543, 0.146845, 32.492575], [2.708339, 0.145563, 39.970933], [5.438126, 2.884745, 25.034359], [5.438185, 2.874345, 32.492575], [5.437481, 2.870264, 39.970899], [2.71284, 0.165946, 21.295654], [2.71216, 0.150629, 28.761086], [2.710685, 0.148153, 36.231747], [2.712348, 0.137065, 43.709986], [5.43559, 2.881063, 28.761057], [5.436043, 2.875653, 36.231747], [5.437732, 2.870288, 43.711151]]}}, "run_times": ["r²SCAN relaxation of a strained layer in the DFT code, 4 runs (20 atoms): 24 to 76 s each on 16 vCPUs (AMD EPYC, Intel Xeon).", "r²SCAN bands and permittivity of a strained layer in the DFT code, 2 runs (20 atoms): 64 to 66 s each on 16 vCPUs (AMD EPYC, Intel Xeon).", "r²SCAN, HSE06, dielectric-dependent hybrid and spin–orbit levels of a strained layer in the DFT code, 2 runs (20 atoms): 69 to 95 s each on 16 vCPUs (AMD EPYC).", "r²SCAN relaxation of the superlattice (120 atoms): 128 s on 16 vCPUs (AMD EPYC)."]}